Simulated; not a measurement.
{"formula": "Hf4Rh7Sn6", "space_group": "Im-3m", "property": "electric field gradients and quadrupole couplings", "method": {"name": "r²SCAN", "program": "dft", "known_error": "In our tests on 74 crystals, 83 quadrupole couplings of various elements lay typically 10% from the measured ones, and within 25% four times in five, though small ones can be far off."}, "notes": ["The gradients are for atoms at rest. Vzz is the tensor's principal value of largest size. A coupling is the size of eQVzz/h, for the isotope's tabulated quadrupole moment Q (Stone, IAEA, INDC(NDS)-0833, 2021). A site's number counts its element's sites in the structure's order.", "Spin–orbit coupling is left out, which can move the gradients at and beside Hf and Sn. In our tests it moved some heavy elements' by next to nothing, and Bi's in Bi₂Se₃ by over half."], "caution": "Some of these results are doubtful; see the notes after them.", "values": {"sites": {"Hf": {"Vzz_1e21_V_per_m2": 39.8, "asymmetry": 0.0, "Vzz_axis": "along ⟨111⟩", "isotope": "177Hf", "quadrupole_coupling_size_MHz": 3239, "highest_NQR_line_MHz": 694}, "Rh1": {"Vzz_1e21_V_per_m2": 0.0}, "Rh2": {"Vzz_1e21_V_per_m2": 1.02, "asymmetry": 0.0}, "Sn": {"Vzz_1e21_V_per_m2": 3.51, "asymmetry": 0.0}}}, "structure": {"cell": {"a": 8.504}, "sites": [["Hf", "8c", 0.25, 0.25, 0.25], ["Rh", "2a", 0, 0, 0], ["Rh", "12d", 0.25, 0, 0.5], ["Sn", "12e", 0.3114, 0, 0]], "relaxed_in": "r²SCAN", "starting_structure": "a guess, made by putting other elements into a known structure and scaling its cell"}, "ground_state": {"method": "r²SCAN", "program": "dft", "energy_above_hull_meV_per_atom": 142, "magnetic_order": "none"}, "notes_on_the_results": {"notes": ["Among the atoms of Hf, Vzz lies along 4 different directions.", "At Rh2 and Sn, a coarser mesh of k-points may change the gradient by up to a quarter, or by 0.04 × 10²¹ V/m² where it is small."]}, "run_times": {"this_property": ["r²SCAN single point with electric field gradients (17 atoms, 9×9×9 k-mesh): 13 s on 16 vCPUs (Intel Xeon).", "r²SCAN single point with electric field gradients (17 atoms, 7×7×7 k-mesh): 40 s on 4 vCPUs (Intel Xeon).", "Together these used 6.1 vCPU-minutes."]}}